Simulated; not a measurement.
{"formula": "Cs2NaMoBr6", "space_group": "Fm-3m", "property": "lattice thermal conductivity", "of": {"temperature_K": 300}, "method": {"name": "the phonons' Boltzmann equation with three-phonon, four-phonon and isotope scattering but none by spins, and wave-like tunnelling between branches, on forces from r²SCAN+U+rVV10", "program": "The DFT code, phono3py 4.13 and FourPhonon 1.3, with our own scripts for the force constants", "known_error": "In our tests near 300 K, some in PBEsol, crystals that were too anharmonic for this method or had imaginary modes came out at 0.3 to 4 times the measured value."}, "notes": ["The crystal is taken as perfectly ordered, and any mixing of its elements on one kind of site, as in a solid solution, would usually lower the conductivity, and greatly if their masses differ widely.", "Wavevectors q are in the reciprocal axes of the conventional cell.", "The remaining notes are on the crystal's structure and ground state.", "r²SCAN+U+rVV10 can choose the wrong magnetic order, or give one to a crystal that really has none."], "caution": "Some of these results are doubtful; see the notes after them.", "values": {"conductivity_W_per_m_K": null}, "structure": {"cell": {"a": 10.935}, "sites": [["Cs", "8c", 0.25, 0.25, 0.25], ["Na", "4a", 0, 0, 0], ["Mo", "4b", 0.5, 0.5, 0.5], ["Br", "24e", 0.2607, 0, 0]], "relaxed_in": "r²SCAN+U+rVV10 (U = 2.7 eV on Mo)", "starting_structure": "a calculated one from the Materials Project"}, "ground_state": {"method": "r²SCAN+U+rVV10", "program": "dft", "energy_above_hull_meV_per_atom": 0, "magnetic_order": "antiferromagnetic"}, "notes_on_the_results": {"notes": ["The conductivity isn't settled, since at 300 K the calculated widths of its phonons are on average 12.3% of their frequencies, and we trust this perturbation theory only up to 8%. Without four-phonon scattering, whose calculated rates are unsure once they are so high, the mean width would be 7.3%. The fitted force constants give no imaginary phonon.", "The solution itself came to 0.39 W/(m K), as a mean over directions. That and the figures below may be far off, and count as no values. In our tests, crystals that were too anharmonic mostly came out at 0.4 to 0.9 times their measured conductivities, but CuI at 4 times. The force constants were fitted to the forces in 26 randomly displaced supercells, with Born charges found by perturbation theory with PBEsol+U, on the crystal as relaxed in that, with a U of 4.38 eV on Mo.", "The forces are those of the antiferromagnetic state that was calculated, at 0 K. Its spins then have less symmetry than the crystal, so the fit averages the force constants over their domains, and misses the harmonic forces by 0.6%. Heat that the spins carry is left out, and so is their scattering of phonons. That scattering would lower the lattice's part, above all where the spins are disordered. In our test at 300 K, MnF₂, MnO and MnTe, and NiO and Fe₂O₃ with a U, came out at 0.7 to 1.4 times their measured conductivities, but Cr₂O₃ at 3.4 times.", "The heat capacity is 1.23 MJ/(m³ K). In displacements as large as classical thermal motion's, the cubic forces are 26% of the harmonic ones. The strongest bonds set that figure, which says little of a loosely held atom. Over all the modes, most of which carry little heat, the phonons' widths are on average 12.3% of their frequencies, and would be 7.3% without four-phonon scattering. Four-phonon collisions make 29% of the scattering of those that carry the heat.", "Half of the heat is carried by phonons below 66 cm⁻¹, and nine tenths below 176, in a spectrum that reaches 246 and whose widest gap runs from 111 to 136. Half is carried by free paths of over 1.3 nm, in modes that hold 6.1% of the heat capacity. Half is carried by phonons that are faster than 1.5 km/s, and half by those that live longer than 0.98 ps. These medians follow whichever modes still carry the heat, so more scattering can raise them.", "By frequency, in steps of 25 cm⁻¹ from zero, the shares of the heat are 27, 21, 2, 4, 7, 10, 17, 5 and 2%, with 4% above 225. By branch, counted from the lowest at each wavevector, the first 6 carry 13, 12, 9, 2, 2 and 8%, and the other 24 together 53%.", "These are the 8 modes with the largest shares of the heat on this mesh of 729 wavevectors, each with its number of equivalent wavevectors, its frequency, speed and lifetime, and their joint share: branch 3 at q = (1/9, 1/9, 1/9), ×8, 17 cm⁻¹, 2.7 km/s, 6.8 ps, 4.9%; branch 1 at q = (1/9, 1/9, 1/9), ×8, 11 cm⁻¹, 1.7 km/s, 14 ps, 4.0%; branch 2 at q = (1/9, 1/9, 1/9), ×8, 11 cm⁻¹, 1.7 km/s, 14 ps, 4.0%; branch 1 at q = (1/3, 1/9, 1/9), ×24, 18 cm⁻¹, 1.5 km/s, 4.2 ps, 1.9%; branch 2 at q = (1/3, 1/9, 1/9), ×24, 18 cm⁻¹, 1.6 km/s, 3.6 ps, 1.8%; branch 2 at q = (2/9, 0, 0), ×6, 10 cm⁻¹, 1.5 km/s, 11 ps, 1.6%; branch 1 at q = (2/9, 0, 0), ×6, 10 cm⁻¹, 1.5 km/s, 11 ps, 1.6%; branch 1 at q = (2/9, 2/9, 0), ×12, 15 cm⁻¹, 1.5 km/s, 6.2 ps, 1.6%. The modes nearest Γ also stand for the longer waves that the mesh misses, so their shares, and those of the lowest frequencies, depend on the mesh. The four-phonon rates are sampled at random, so the lifetime and share of a mode that is scattered mostly that way can be far off.", "It would be 40% higher without four-phonon scattering, 1% higher with one isotope of each element, and 4% lower by relaxation times, which treat every collision as resisting the flow. Tunnelling between modes gives 33% of it, or 0.13 W/(m K), which is left out of the shares of the heat above. Our own correction for the longest sound waves, which phono3py's mesh samples poorly, gives 5% of the conductivity. In grains of 100 nm, whose walls scatter every phonon, it is 0.38 W/(m K), or 97% as much. That includes 0.13 W/(m K) of tunnelling, which was calculated again with the walls' scattering added to the modes' widths. Of the heat in those grains, tunnelling aside, half is carried below 97 cm⁻¹ and nine tenths below 178, and the lowest three branches carry 31%. Tunnelling isn't calculated again for the mean values without four-phonon scattering and with one isotope of each element, but is held at 0.13 W/(m K).", "By the fitted force constants, the lowest optical mode at Γ is 21 cm⁻¹, with 100% of its kinetic energy on Br; and the lowest mode of the waves that double the cell, at X, is 23 cm⁻¹, moving the atoms mostly across the wavevector, with 100% of its kinetic energy on Br. Under 40 cm⁻¹ the fit can be off by tens of cm⁻¹, and can hide a weak instability. A mode can be low because its atoms are heavy, so these shares needn't show which atom is held most loosely.", "At 300 K its phonons are strongly damped. Heat then also shifts their frequencies, which is left out, and can change the value by a third or more.", "A separate calculation of its harmonic spectrum, by frozen waves, found no imaginary mode at its own wavevectors.", "The remaining notes are on the crystal's structure and ground state.", "The gap in r²SCAN+U+rVV10 may be too narrow, but a U on Mo or W can also open a gap in a crystal that is really a metal."]}, "run_times": {"this_property": ["Drawing of randomly displaced supercells: 1 s on 4 vCPUs (AMD EPYC).", "r²SCAN+U+rVV10 single point, 30 runs (spin-polarised): from 18 s (80 atoms, 1 k-point) to 75 s (100 atoms, 4 k-points) on 16 vCPUs, summing to 19 min.", "PBEsol+U single point, 2 runs (20 atoms, spin-polarised): 17 s (3×3×3 k-mesh) and 33 s (64 k-points) on 4 vCPUs (Intel Xeon).", "PBEsol+U relaxation (20 atoms, 3×3×3 k-mesh, spin-polarised, 5 steps): 12 s on 16 vCPUs (Intel Xeon).", "PBEsol+U single point with band energies (20 atoms, 64 k-points, bands at 29 k-points, spin-polarised): 13 s on 16 vCPUs (Intel Xeon).", "PBEsol+U single point with band energies (20 atoms, 64 k-points, bands at 3 k-points, spin-polarised): 31 s on 4 vCPUs (Intel Xeon).", "PBEsol+U DFPT permittivity and Born charges with their ground state (20 atoms, 36 k-points, further k-points of its own for the field's response, spin-polarised): 40 s on 16 vCPUs (Intel Xeon).", "phono3py and FourPhonon, phonon Boltzmann transport with three-phonon scattering and randomly sampled four-phonon processes, after a fit of force constants to given forces (10 atoms, 729 three-phonon q-points): 54 s on 16 vCPUs (Intel Xeon).", "Together these used 5.6 vCPU-hours."]}}